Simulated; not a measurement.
{"formula": "Ag5BiF8", "space_group": "I-4m2", "property": "elastic stiffness", "method": {"name": "r²SCAN, from the stresses under strains of about 1% with the atoms relaxed, at 0 K", "program": "dft", "known_error": "In our tests of r²SCAN on semiconductors and insulators without moments, the bulk modulus was typically 6% from the measured one (167 crystals), and the shear modulus 4%, mostly too high (57)."}, "notes": ["The constants are the independent ones, in Voigt's notation, with x along a and y in the plane of a and b.", "The first three moduli are a polycrystal's, as Hill's means of Reuss's and Voigt's bounds, and they give the sound speeds and the Debye temperature. The hydrostatic bulk modulus is a single crystal's, in the limit of zero pressure. The minimum conductivity is Cahill's estimate of what vibrations alone would carry in the same solid fully disordered, at high temperature, and isn't the crystal's.", "An elastically stable crystal can still have unstable vibrations.", "The values leave out spin–orbit coupling.", "The remaining notes are on the crystal's structure and ground state.", "r²SCAN puts Cu's and Ag's filled d levels too high, so such a compound's gap is typically 1 to 2 eV too narrow, and can close."], "caution": "Some of these results are doubtful; see the notes after them.", "values": {"bulk_modulus_GPa": 80.4, "shear_modulus_GPa": 9.1, "young_modulus_GPa": 26.3, "poisson_ratio": 0.45, "elastically_stable": true, "elastic_constants_GPa": {"C11": 93.4, "C12": 68.8, "C13": 70.9, "C33": 125, "C44": 4.8, "C66": 9.5}, "density_g_per_cm3": 7.21, "hydrostatic_bulk_modulus_GPa": 79.5, "bulk_modulus_bounds_GPa": [79.5, 81.4], "shear_modulus_bounds_GPa": [7.6, 10.6], "universal_anisotropy_index": 1.9, "bulk_over_shear_modulus": 8.84, "young_moduli_along_x_y_z_GPa": [37.8, 37.8, 63.0], "linear_compressibilities_along_x_y_z_per_TPa": [5.29, 5.29, 2.0], "longitudinal_sound_speed_km_per_s": 3.58, "transverse_sound_speed_km_per_s": 1.12, "mean_sound_speed_km_per_s": 1.28, "debye_temperature_K": 155, "minimum_lattice_thermal_conductivity_W_per_m_K": 0.54}, "structure": {"cell": {"a": 7.478, "c": 7.419}, "sites": [["Ag", "2a", 0, 0, 0], ["Ag", "8i", 0.249, 0, 0.328], ["Bi", "2c", 0, 0.5, 0.25], ["F", "8i", 0.2051, 0, 0.6539], ["F", "8i", 0.3168, 0, 0.0143]], "relaxed_in": "r²SCAN", "starting_structure": "a calculated one from the Alexandria database"}, "ground_state": {"method": "r²SCAN", "program": "dft", "energy_above_hull_meV_per_atom": 7, "magnetic_order": "none"}, "notes_on_the_results": {"notes": ["The crystal is so anisotropic that its polycrystal's shear modulus, and what follows from that, is only a rough guide.", "The remaining notes are on the crystal's structure and ground state.", "Another structure of this formula, one built by analogy with a form of TlAg₅F₈, in space group I-4, lies 6 meV per atom below the crystal."]}, "run_times": {"this_property": ["r²SCAN relaxation in a fixed cell for the elastic constants, 5 runs (14 atoms, 5×5×5 k-mesh): from 7 s (1 step) to 34 s (5 steps) on 16 vCPUs (AMD EPYC), summing to 1.8 min."]}}